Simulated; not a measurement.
{"formula": "AlP", "space_group": "F-43m", "property": "point defect", "of": {"defect": "Mg on Al's site"}, "method": {"name": "r²SCAN supercell at one k-point, searched from several starting structures in PBEsol, corrected for its size, and set against HSE06's band edges, with the energies of the states that are stable or nearly so from a larger supercell of 128 atoms", "program": "VASP 6.6.1, with our DFT code for the band edges and the permittivity, and pydefect 0.10.1 for the correction", "known_error": "Twenty-four acceptors' levels were 0.26 eV from measured ones on average, and mostly too deep, and localised holes were up to 0.8 eV too deep; formation energies were 0.5 eV off for Schottky and Frenkel pairs, nearly all in halides, and a like calculation of neutral oxygen vacancies was 0.8 eV off; those tests had no larger supercell, with which 21 acceptors' error fell from 0.22 to 0.16 eV."}, "notes": ["Charges from +1 to −1 were calculated, in a supercell of 54 atoms whose images lie 11.6 Å apart. There, at one mean-value k-point, away from Γ, VASP relaxed eight defect structures with PBEsol, and then, with r²SCAN, the best at each charge that the defect held. A relaxation stops, often at its first step in the second functional, once it is predicted to gain under 4 meV more in the first or 8 meV in the second, and that gain is counted. One that runs out of steps may have up to 50 meV left. The size correction (after Kumagai and Oba) uses a static permittivity of 9.5.", "The remaining notes are on the crystal's structure and ground state.", "The gap in r²SCAN is typically 20 to 30% too narrow, by our tests."], "caution": "Some of these results are doubtful; see the notes after them.", "structure": {"cell": {"a": 5.479}, "sites": [["Al", "4a", 0, 0, 0], ["P", "4c", 0.25, 0.25, 0.25]], "relaxed_in": "r²SCAN", "starting_structure": "a measured one from the Crystallography Open Database"}, "values": {"host_band_gap_eV": 2.29, "stable_charges": [0, -1], "further_charges_may_be_stable": true, "transition_levels": [{"charges": "0/-1", "above_valence_band_eV": 0.5, "below_conduction_band_eV": 1.79}], "formation_energy_with_fermi_level_at_valence_band_top_eV": {"+1": 2.29, "0": 1.48, "-1": 1.98}, "formation_energy_with_fermi_level_in_mid_gap_eV": 0.83, "growth_for_these_energies": {"favours_the_defect": "most", "chemical_potentials_from_elements_at_0_K_eV": {"Mg": -1.25, "Al": -1.3}, "in_equilibrium_with": ["solid Mg₃P₂ from the Materials Project", "solid MgP₄ from the Materials Project"]}, "unpaired_electrons": {"0": 1, "-1": 0}}, "ground_state": {"method": "r²SCAN", "program": "our DFT code", "energy_above_hull_meV_per_atom": 0, "magnetic_order": "none"}, "notes_on_the_results": {"notes": ["Aligned by the mean electrostatic potential, HSE06's valence-band top lies 0.32 eV below r²SCAN's, and its conduction-band bottom 0.04 eV above r²SCAN's, whose gap is 1.93 eV with the supercell's settings. Unless it is said below, a deep level stays put while those edges move, so its depth changes by that edge's shift.", "With r²SCAN, VASP also relaxed the states that are stable or nearly so in a larger supercell, of 128 atoms whose images lie 15.5 Å apart, and corrected them likewise. That changed their energies by +0.08 eV at 0 with the hole trapped and −0.04 eV at −1. The results include those changes, while the structures, the relaxation that follows a capture and any other state's energy are the first cell's. Counting from the valence-band top, the first cell alone gave (0/−1) at 0.63 eV. A still larger cell might move (0/−1) by up to as much again, either way.", "At the level (0/−1) the hole is localised on a single P (one with 3 Al and 1 Mg neighbours), though it is at the point of spreading. Its energy is taken from the orbital that it empties, in the distorted cell with that orbital filled, since r²SCAN would spread it out, and moves with the valence-band top from r²SCAN to HSE06. It isn't known whether the defect can turn positive, since no starting structure put a second hole into the first one's distortion.", "At a charge of −1, it has 4 P at 2.46 Å, where Al had 4 P at 2.37 Å. At a charge of 0 the defect has the localised hole. 40% of its orbital is on one P, with 26% in all on two more P nearby. The first P's 3 bonds to Al, of 2.33 Å, lengthen by 0.04 Å, and its bond to Mg, of 2.46 Å, lengthens by 0.24 Å. The P moves 0.19 Å relative to those neighbours.", "The following capture's numbers are only for information, and aren't settled, since the carrier is loosely trapped, and in GaN such a one's emission came out 0.8 eV too low. At a charge of 0 the defect can capture an electron from the conduction-band bottom, which frees 1.79 eV. The atoms then move, by 1.5 amu^½ Å in mass-weighted distance, and give 0.41 eV to phonons, so the emission peaks at 1.37 eV. Of that relaxation, 0.08 eV is the correction for the cell's size, mostly for the ions' polarisation beyond it. The motion and its forces are only those within the cell. By the forces that set off that motion, the phonons' mean energy is 41 meV, and so the Huang–Rhys factor is 10. That makes the band 0.31 eV wide at half its height in the cold, and 0.38 eV at 300 K. The two states' parabolas cross 1.1 eV up, which is the classical barrier to capture without light. Any error in HSE06's gap passes into these energies.", "With the Fermi level less than 0.31 eV below the conduction-band bottom its energy is below zero, so it would form until it had pushed the Fermi level back.", "In GaN, two holes that spread as far over their neighbours as this one still came out about 0.2 eV too deep in the larger supercell. Only the nearest neighbours are listed, so longer bonds may be left out."]}, "run_times": {"this_property": ["Our DFT code, r²SCAN single point (2 atoms, 6×6×6 k-mesh): 3 s on 4 vCPUs (Intel Xeon).", "Our DFT code, HSE06 single point with band energies (2 atoms, 6×6×6 k-mesh, bands at 2 k-points): 7 s on 16 vCPUs (Intel Xeon).", "Our DFT code, r²SCAN single point with band energies (2 atoms, 432 k-points, bands at 4 k-points): 3 s on 4 vCPUs (Intel Xeon).", "Our DFT code, r²SCAN DFPT Γ-point phonons, permittivity and Born charges with their ground state (2 atoms, 6×6×6 k-mesh, 6×6×6 k-mesh for the density and further k-points of its own for the field's response): 7 s on 4 vCPUs (Intel Xeon).", "pydefect, finite-size charge corrections, 12 runs: 2 to 3 s each on 4 vCPUs, summing to 28 s.", "Its runs, timed or not, include those on the perfect crystal, and any on an element, but not those behind its hull of competing phases."]}}